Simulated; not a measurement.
{"material": "amorphous SiO₂/largely crystalline HfO₂ with an oxide layer of Ti, at 3.6×10¹⁴ cations/cm²", "family": "thinner and thicker dipole layers between amorphous silica and largely crystalline hafnia", "design": {"dopant": "Ti", "codopant": null, "share": 50, "cations": 4}, "added_cations_1e14_per_cm2": {"Ti": 3.63}, "method": "Learned potentials made this structure. NEP89 quenched the two films, and PET-MAD relaxed them, and then, with every mass set to 25 u, melted the middle of the stack at 5000 K, held it at 3200 K for 4.5 ps, cooled it to 1400 K in 9 ps and then to 100 K, and relaxed it. r²SCAN at 500 eV (PAW, Γ point, dipole correction) then relaxed it for up to 12 steps, towards 0.12 eV/Å. Atoms tagged 0 stayed where the potentials put them, and those tagged 2 moved as one body. The undoped stacks' and crystalline oxides' values were calculated beforehand in the DFT code, with the same PAW files. A threshold shift is the vacuum step of a blank, which is the same stack with a layer of HfO₂, less this stack's. The blank's layer has as many cations as this one. What HSE06 adds to the blank is taken from a blank with eight. No cell was tested for whether bonds still join the silica to the hafnia.", "check_against_measurements": "At this dose the method failed its check. With La, Al and Y, mean shifts from the blank were 0.165 V off, where predicting no shift gives 0.166, though the three came out in the measured order. From the stack with no layer, which wasn't the check's zero, they were 0.05 V off. The measured values were interpolated or scaled from other doses, and the other elements and quantities are unchecked at this one. Measured with Ti alone, in other stacks: about +0.25 V for 1 nm of its oxide (Maeng et al., Applied Physics Letters 96, 082905, 2010).", "limits": "There is no silicon channel, gate metal or fixed charge, and the layer was put at the interface by hand. The potentials have no explicit long-range electrostatics. PET-MAD's energies favour large dipoles more than r²SCAN's do, so it probably exaggerates differences between layers. The slab's free faces can set its gap. The melt's height is fixed by an assumed volume for each oxide, which the added thickness mostly repeats.", "note": "This is one small glass. Its step scatters from glass to glass by 0.6 to 1.2 V, depending on the layer, so only the mean of many is a prediction. A state's shares are as the DFT code divides it among the atoms, and another division would give other shares.", "zero_of_the_shifts": "The blank only adds HfO₂ to HfO₂, which should shift nothing, yet its vacuum step lies 0.21 ± 0.05 V from that of the stack with no layer, for an unknown cause. So the zero of these shifts is unsure by about that much, and those from the blank were mostly more negative than the measured ones. This layer's mean shift is negative from the blank and positive from the stack with no layer, so the calculation doesn't show which way it moves a threshold.", "threshold_shift_of_all_cells_V": {"mean": -0.083, "standard_error": 0.065, "cells": 126, "mean_from_the_stack_with_no_layer": 0.122}, "r2SCAN": {"vacuum_step_hafnia_less_silica_eV": -0.82, "slab_gap_eV": 2.566, "highest_filled_state_shares": {"O": 0.95, "Si": 0.0, "Hf": 0.04, "Ti": 0.0}, "lowest_empty_state_shares": {"O": 0.2, "Si": 0.01, "Hf": 0.01, "Ti": 0.77}, "threshold_shift_V": -0.852, "largest_force_left_eV_per_angstrom": 0.061, "dopants": {"Ti": {"effective_coordination_number": 4.16, "oxygen_bond_angstrom": 1.852, "share_of_its_oxygens_on_Si": 0.5, "share_of_its_oxygens_on_Hf": 0.72}}, "Si_O_Si_bridges": 40, "oxygens_on_one_Si": 16, "O_O_bonds": 0}, "structure_from_the_learned_potentials": {"cell_angstrom": [10.5, 10.5, 28.0], "elements": "O Si O O O O O O O O O O O Si Si Si O O Si Si O O O O Si Si O Si Si O Si O Si O O O O Si O Si Si O O O Si O O O O O Si O O O O O O O Si O Si O Si O O Si Si Si Si O O O Hf O O Hf Hf O O O O O O O O O O O O Hf O O O Hf O Hf O O O O O O Hf O Hf O O Hf Hf Hf O O Hf O O O Hf Hf O O O O Hf O Hf Hf O Hf O Hf O Hf O O Hf Hf O O O Hf O O O Hf O O O Ti Ti Ti O O O Ti O O", "tags": "011001110001000011001101111100011001001110000010100101100001111000110011111211222221112122211112112122211122112122221122112121221122211222111212111111111111", "positions_angstrom": [[9.02, 7.674, 6.276], [9.785, 7.384, 11.549], [3.099, 7.822, 11.059], [6.569, 7.898, 8.885], [5.704, 0.952, 7.927], [2.014, 4.185, 16.744], [4.931, 8.657, 16.045], [2.255, 1.486, 10.298], [7.184, 9.766, 6.338], [5.627, 4.313, 5.71], [6.888, 3.154, 7.594], [9.314, 3.42, 12.969], [9.786, 10.264, 6.235], [10.114, 6.482, 6.614], [3.222, 9.884, 6.556], [6.782, 3.162, 5.966], [8.653, 5.176, 14.922], [3.594, 8.396, 13.553], [4.653, 4.762, 6.975], [9.652, 3.538, 6.25], [5.805, 6.173, 10.683], [9.716, 4.225, 10.294], [3.261, 10.345, 8.108], [5.608, 2.638, 9.978], [3.271, 4.496, 15.719], [1.908, 7.855, 9.95], [1.697, 9.478, 9.878], [8.917, 3.61, 14.615], [9.175, 4.836, 8.872], [6.327, 1.685, 5.475], [5.993, 0.391, 6.403], [7.243, 9.984, 10.467], [3.559, 9.003, 12.073], [0.166, 2.249, 6.109], [3.303, 5.57, 6.551], [9.081, 0.21, 14.352], [5.41, 5.811, 7.941], [2.508, 6.942, 6.968], [4.895, 9.648, 11.466], [5.599, 2.59, 11.596], [7.781, 8.758, 9.58], [2.224, 7.022, 8.56], [3.272, 8.268, 6.475], [9.987, 6.098, 8.206], [8.67, 9.215, 6.766], [1.891, 0.118, 5.934], [8.569, 7.782, 10.581], [4.352, 3.371, 7.812], [6.414, 1.308, 12.079], [10.084, 5.055, 5.803], [0.534, 0.724, 6.638], [1.121, 4.585, 12.08], [1.067, 7.062, 6.256], [10.499, 0.674, 11.904], [6.282, 3.966, 12.093], [8.748, 9.251, 8.388], [8.274, 3.358, 5.394], [9.363, 3.619, 7.833], [5.638, 2.512, 8.4], [1.7, 2.197, 12.745], [6.385, 10.203, 11.822], [4.075, 2.516, 12.183], [10.003, 4.498, 11.871], [4.597, 10.316, 5.835], [0.81, 0.624, 8.267], [6.348, 6.304, 9.141], [1.553, 0.948, 11.681], [5.6, 5.451, 12.125], [2.168, 0.381, 9.157], [7.698, 5.417, 9.136], [4.575, 3.932, 16.524], [0.602, 7.206, 10.622], [9.595, 8.8, 14.634], [1.201, 0.349, 14.466], [7.307, 8.804, 18.931], [2.104, 0.798, 22.173], [1.992, 5.201, 18.59], [9.513, 8.954, 16.766], [3.853, 7.196, 22.605], [3.853, 10.003, 22.546], [7.352, 10.005, 22.553], [7.355, 1.947, 22.604], [3.853, 4.754, 22.551], [6.863, 9.483, 13.161], [9.365, 1.476, 17.509], [0.387, 9.192, 18.855], [9.093, 4.801, 20.597], [4.016, 0.766, 18.927], [9.102, 7.522, 20.789], [9.102, 0.8, 22.176], [5.602, 10.049, 20.592], [9.993, 8.386, 12.764], [6.133, 6.12, 13.503], [3.732, 2.194, 17.601], [0.524, 3.648, 18.787], [2.104, 6.048, 22.178], [7.777, 7.947, 15.011], [0.826, 7.811, 15.299], [9.092, 10.049, 20.591], [4.759, 0.463, 14.415], [7.351, 4.756, 22.559], [5.602, 4.8, 20.596], [5.604, 0.799, 22.177], [6.838, 3.591, 18.397], [5.385, 5.034, 18.203], [5.426, 1.323, 17.012], [3.853, 1.944, 22.603], [0.354, 3.385, 21.077], [0.549, 2.52, 17.164], [2.406, 10.004, 18.635], [2.101, 4.796, 20.595], [7.276, 10.311, 16.687], [3.855, 8.634, 21.074], [2.104, 2.27, 20.786], [5.603, 7.521, 20.792], [2.101, 10.045, 20.59], [3.168, 7.951, 15.393], [7.32, 2.071, 17.209], [0.351, 10.004, 22.543], [0.354, 7.196, 22.603], [4.028, 8.828, 18.984], [7.721, 2.791, 15.317], [0.354, 8.633, 21.073], [3.788, 3.669, 18.964], [7.353, 3.39, 21.08], [8.811, 10.066, 18.401], [7.355, 7.198, 22.606], [3.854, 3.385, 21.077], [0.634, 6.507, 18.025], [6.232, 9.763, 15.058], [0.355, 1.945, 22.602], [9.102, 6.05, 22.181], [5.606, 2.272, 20.791], [10.307, 2.854, 15.155], [5.708, 10.104, 18.461], [5.604, 6.049, 22.181], [9.103, 2.273, 20.789], [0.352, 4.754, 22.548], [2.594, 10.346, 12.31], [3.068, 1.358, 14.158], [3.693, 6.114, 18.177], [2.103, 7.519, 20.788], [2.622, 1.804, 15.986], [7.353, 8.639, 21.077], [3.336, 6.028, 15.311], [3.086, 3.646, 14.331], [9.382, 5.946, 12.203], [2.778, 3.95, 12.516], [0.558, 8.062, 17.174], [7.142, 6.235, 15.078], [6.373, 5.953, 16.673], [7.275, 0.887, 18.934], [2.242, 8.936, 16.943], [10.372, 1.274, 13.747], [3.967, 5.238, 12.197], [1.719, 1.313, 18.141]]}, "structure_after_r2SCAN": {"cell_angstrom": [10.5, 10.5, 28.0], "elements": "O Si O O O O O O O O O O O Si Si Si O O Si Si O O O O Si Si O Si Si O Si O Si O O O O Si O Si Si O O O Si O O O O O Si O O O O O O O Si O Si O Si O O Si Si Si Si O O O Hf O O Hf Hf O O O O O O O O O O O O Hf O O O Hf O Hf O O O O O O Hf O Hf O O Hf Hf Hf O O Hf O O O Hf Hf O O O O Hf O Hf Hf O Hf O Hf O Hf O O Hf Hf O O O Hf O O O Hf O O O Ti Ti Ti O O O Ti O O", "tags": "011001110001000011001101111100011001001110000010100101100001111000110011111211222221112122211112112122211122112122221122112121221122211222111212111111111111", "positions_angstrom": [[9.02, 7.674, 6.276], [9.869, 7.404, 11.558], [3.234, 7.898, 10.954], [6.569, 7.898, 8.885], [5.704, 0.952, 7.927], [2.377, 4.219, 16.762], [5.3, 8.656, 15.891], [2.307, 1.506, 10.274], [7.184, 9.766, 6.338], [5.627, 4.313, 5.71], [6.888, 3.154, 7.594], [9.526, 3.455, 12.981], [9.786, 10.264, 6.235], [10.114, 6.482, 6.614], [3.222, 9.884, 6.556], [6.782, 3.162, 5.966], [8.931, 5.224, 14.936], [3.748, 8.375, 13.461], [4.653, 4.762, 6.975], [9.652, 3.538, 6.25], [5.853, 6.202, 10.691], [9.762, 4.247, 10.286], [3.261, 10.345, 8.108], [5.629, 2.656, 9.974], [3.6, 4.53, 15.706], [1.963, 7.88, 9.943], [1.687, 9.492, 9.882], [9.214, 3.664, 14.629], [9.175, 4.836, 8.872], [6.327, 1.685, 5.475], [5.993, 0.391, 6.403], [7.358, 9.999, 10.451], [3.707, 9.036, 12.013], [0.166, 2.249, 6.109], [3.303, 5.57, 6.551], [9.327, 0.194, 14.452], [5.41, 5.811, 7.941], [2.508, 6.942, 6.968], [5.059, 9.688, 11.465], [5.74, 2.62, 11.588], [7.813, 8.731, 9.587], [2.224, 7.022, 8.56], [3.272, 8.268, 6.475], [9.987, 6.098, 8.206], [8.67, 9.215, 6.766], [1.891, 0.118, 5.934], [8.637, 7.774, 10.588], [4.352, 3.371, 7.812], [6.592, 1.355, 12.042], [10.084, 5.055, 5.803], [0.534, 0.724, 6.638], [1.262, 4.604, 12.007], [1.067, 7.062, 6.256], [10.656, 0.704, 11.995], [6.439, 3.998, 12.052], [8.748, 9.251, 8.388], [8.274, 3.358, 5.394], [9.363, 3.619, 7.833], [5.638, 2.512, 8.4], [1.884, 2.236, 12.756], [6.544, 10.244, 11.824], [4.238, 2.539, 12.227], [10.135, 4.526, 11.846], [4.597, 10.316, 5.835], [0.81, 0.624, 8.267], [6.348, 6.304, 9.141], [1.695, 0.991, 11.704], [5.753, 5.479, 12.142], [2.168, 0.381, 9.157], [7.698, 5.417, 9.136], [4.927, 3.958, 16.465], [0.689, 7.207, 10.64], [9.92, 8.794, 14.68], [1.461, 0.4, 14.511], [7.766, 8.8, 18.963], [2.571, 0.783, 22.186], [2.427, 5.193, 18.614], [9.893, 8.905, 16.804], [4.32, 7.182, 22.618], [4.32, 9.989, 22.559], [7.819, 9.991, 22.566], [7.822, 1.932, 22.617], [4.321, 4.74, 22.564], [7.077, 9.541, 13.15], [9.8, 1.448, 17.489], [0.841, 9.198, 18.858], [9.561, 4.786, 20.61], [4.482, 0.774, 18.896], [9.57, 7.508, 20.802], [9.57, 0.786, 22.189], [6.069, 10.034, 20.605], [10.136, 8.394, 12.776], [6.36, 6.155, 13.481], [4.181, 2.186, 17.554], [0.965, 3.613, 18.815], [2.571, 6.034, 22.191], [8.092, 7.988, 14.996], [1.186, 7.843, 15.296], [9.56, 10.035, 20.604], [5.002, 0.48, 14.362], [7.818, 4.742, 22.572], [6.07, 4.786, 20.609], [6.072, 0.785, 22.19], [7.227, 3.576, 18.313], [5.789, 5.03, 18.178], [5.854, 1.285, 16.902], [4.32, 1.93, 22.616], [0.821, 3.371, 21.09], [0.978, 2.527, 17.172], [2.861, 10.011, 18.642], [2.568, 4.782, 20.608], [7.676, 10.256, 16.746], [4.322, 8.62, 21.088], [2.571, 2.255, 20.799], [6.071, 7.507, 20.805], [2.568, 10.031, 20.603], [3.495, 7.985, 15.334], [7.746, 2.03, 17.199], [0.818, 9.99, 22.556], [0.822, 7.182, 22.616], [4.486, 8.835, 18.981], [8.048, 2.781, 15.297], [0.821, 8.619, 21.086], [4.237, 3.644, 18.944], [7.821, 3.376, 21.093], [9.255, 10.062, 18.418], [7.822, 7.184, 22.619], [4.321, 3.371, 21.09], [1.09, 6.521, 18.058], [6.561, 9.891, 15.062], [0.822, 1.931, 22.615], [9.569, 6.036, 22.194], [6.073, 2.258, 20.804], [10.614, 2.926, 15.171], [6.166, 10.085, 18.483], [6.072, 6.035, 22.194], [9.571, 2.259, 20.802], [0.82, 4.74, 22.562], [2.759, 10.382, 12.268], [3.344, 1.412, 14.114], [4.12, 6.115, 18.24], [2.571, 7.505, 20.801], [3.011, 1.858, 15.961], [7.82, 8.624, 21.09], [3.674, 6.07, 15.342], [3.268, 3.718, 14.322], [9.499, 5.959, 12.211], [2.909, 3.995, 12.519], [0.975, 8.069, 17.196], [7.419, 6.298, 15.042], [6.709, 6.002, 16.647], [7.708, 0.9, 18.948], [2.658, 8.944, 16.942], [10.588, 1.286, 13.836], [4.122, 5.267, 12.253], [2.179, 1.314, 18.115]]}, "run_times": ["melt and quench of 2 cells with the learned potential PET-MAD, 64 runs (156 atoms): 2,020 to 5,730 s each on 4 vCPUs (AMD EPYC, Intel Xeon).", "r²SCAN relaxation, 128 runs (156 atoms): 102 to 724 s each on 16 vCPUs (AMD EPYC, Intel Xeon).", "HSE06 single point, 4 runs (156 atoms): 364 to 575 s each on 16 vCPUs (AMD EPYC)."]}